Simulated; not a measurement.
{"formula": "Sr2Cu3O5", "space_group": "Immm", "property": "surface energy and band edges", "of": {"face": "(0 0 1)", "terminations": ["Cu, with O at 0.12 Å beneath it as cut", "SrO, with CuO at 1.95 Å beneath it as cut"]}, "method": {"name": "r²SCAN on a slab, with HSE06 for the band edges that are marked so", "program": "dft", "known_error": "Magnets with a gap are untested, and on ten faces of other crystals ionisation energies were on average 0.8 eV too low in r²SCAN and 0.4 eV off in HSE06, and up to 1.7 and 1.1 too low."}, "notes": ["The slab was started in the crystal's magnetic order, and no other was tried at the face.", "The band edges are the crystal's own, and leave out the face's states in the gap, which either side may hold.", "The moments are sizes, for each element's outermost atoms, however deep those lie. Each is within a sphere whose radius is about 0.4 of its atom's shortest bond, so a change in that bond at the face changes the value by that alone.", "The cut breaks 15.0 Sr–O (2.69 Å) and 7.5 Cu–O (1.99 Å) bonds per nm², for the two new faces together.", "The slab's two sides differ, so its energy and stress are their means, and any pair of numbers is in the order of the terminations.", "The slab's atoms weren't shaken in DFT, so any distortion that orders the orbitals at the face may have been missed. In our tests with a U on six faces whose ions have a choice of orbitals, shaking lowered two surface energies, by 12 and 23%.", "The slab is bare and stoichiometric. A learned potential (PET-OMat) chose its cut and starting positions, from which r²SCAN relaxed it, with its middle held. A reconstruction may have been missed.", "The remaining notes are on the crystal's structure and ground state.", "A real form can lie above another if it is made at high pressure or temperature. DFT can also misrank two forms, as r²SCAN puts rutile above anatase, and hcp Co above bcc.", "r²SCAN can choose the wrong magnetic order, or give one to a crystal that really has none."], "caution": "Some of these results are doubtful; see the notes after them.", "values": {"mean_surface_energy_J_per_m2": null, "ionisation_energy_eV": [4.94, 2.77], "electron_affinity_eV": [4.45, 2.28], "ionisation_energy_hse06_eV": [5.84, 3.89], "electron_affinity_hse06_eV": [3.41, 1.46], "filled_surface_states_above_valence_top_eV": 0.16, "mean_tensile_surface_stress_averaged_over_directions_N_per_m": -0.1, "outer_atoms_move_out_from_slab_middle_A": [{"Cu": -0.23}, {"O": 0.02, "Sr": -0.1}], "moment_within_spheres_of_topmost_atoms_μB": [{"Cu": 0.54}, {"Cu": 0.43}], "their_moment_within_spheres_in_the_crystal_μB": [{"Cu": 0.52}, {"Cu": 0.44}]}, "structure": {"cell": {"a": 3.409, "b": 3.902, "c": 18.587}, "sites": [["Sr", "4i", 0, 0, 0.3941], ["Cu", "2a", 0, 0, 0], ["Cu", "4i", 0, 0, 0.2112], ["O", "2d", 0.5, 0, 0.5], ["O", "4i", 0, 0, 0.1039], ["O", "4j", 0.5, 0, 0.2823]], "relaxed_in": "r²SCAN", "starting_structure": "a calculated one from the Materials Project", "slab": {"atoms": 60, "thickness_A": 27.9, "surface_cell": {"a": 5.18, "b": 5.18, "gamma": 82.3}}}, "ground_state": {"method": "r²SCAN", "program": "dft", "energy_above_hull_meV_per_atom": 46, "magnetic_order": "antiferromagnetic"}, "notes_on_the_results": {"notes": ["Relaxed in a learned potential, the crystal would itself distort in this face's cell. That may have lowered the surface energy by up to 0.08 J/m², so it isn't given as a value. The slab's free planes may have distorted too, so its other values are less sure.", "The remaining notes are on the crystal's structure and ground state.", "Another structure of this formula, one from the Materials Project in space group Cmmm, lies 38 meV per atom below the crystal.", "Without a U, the gap in r²SCAN of a compound with moments on an open d shell can be several times too narrow."]}, "run_times": {"this_property": ["The learned potential PET-OMat, first guess at the structure, which DFT may not use (20 atoms): 9 s on 4 vCPUs (AMD EPYC).", "The learned potential PET-OMat, screening and relaxations of candidate slabs, 5 runs: from 1.7 min (at most 96 atoms, 1 face) to 5.7 min (at most 96 atoms, 9 faces) on 16 vCPUs (AMD EPYC), summing to 16 min.", "r²SCAN single point, 5 runs (spin-polarised, cell with vacuum): from 5.7 min (60 atoms, 36 k-points) to 2.1 h (100 atoms, 48 k-points) on 32 vCPUs, summing to 4.9 h.", "r²SCAN single point, 13 runs (spin-polarised): from 40 s (20 atoms, 144 k-points) to 55 min (100 atoms, 15 k-points, cell with vacuum) on 16 vCPUs (AMD EPYC), summing to 2.9 h.", "r²SCAN relaxation in a fixed cell, 6 runs (spin-polarised, cell with vacuum): from 7.3 min (40 atoms, 25 k-points, 6 steps) to 2.5 h (100 atoms, 12 k-points, 11 steps) on 16 vCPUs (AMD EPYC), summing to 6.1 h.", "r²SCAN relaxation in a fixed cell, 2 runs (spin-polarised, cell with vacuum): 69 min (80 atoms, 9 k-points, 6 steps) and 82 min (120 atoms, 20 k-points, 9 steps) on 32 vCPUs (AMD EPYC).", "r²SCAN single point with band energies, 3 runs (spin-polarised): from 22 s (20 atoms, 108 k-points, bands at 1 k-point) to 78 min (100 atoms, 15 k-points, bands at 17 k-points, cell with vacuum) on 16 vCPUs (AMD EPYC), summing to 1.8 h.", "r²SCAN single point with band energies (20 atoms, 36 k-points, bands at 1 k-point, spin-polarised): 30 s on 4 vCPUs (AMD EPYC).", "HSE06 single point with band energies (20 atoms, 36 k-points, bands at 6 k-points, spin-polarised): 3.5 min on 16 vCPUs (AMD EPYC).", "HSE06 single point, with its SCF unconverged (40 atoms, 16 k-points, spin-polarised, cell with vacuum): 5.8 min on 16 vCPUs (AMD EPYC).", "HSE06 single point, with its SCF unconverged (80 atoms, 9 k-points, spin-polarised, cell with vacuum): 19 min on 32 vCPUs (AMD EPYC).", "HSE06 single point (40 atoms, 16 k-points, spin-polarised, cell with vacuum): 79 min on 16 vCPUs (AMD EPYC).", "r²SCAN relaxation in a fixed cell, with its SCF unconverged (80 atoms, 9 k-points, spin-polarised, cell with vacuum): 13 min on 16 vCPUs (AMD EPYC).", "HSE06 single point, unfinished (80 atoms, 9 k-points, spin-polarised, cell with vacuum): 5.0 h on 32 vCPUs (AMD EPYC).", "r²SCAN single point, with its SCF unconverged, 2 runs (100 atoms, 15 k-points, spin-polarised, cell with vacuum): 51 min to 2.4 h each on 16 vCPUs (AMD EPYC).", "r²SCAN single point, out of memory (100 atoms, 15 k-points, spin-polarised, cell with vacuum): 3 s on 32 vCPUs (AMD EPYC).", "Together these used 663 vCPU-hours.", "These runs were for 5 cuts of its faces together."]}}